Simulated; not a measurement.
{"formula": "Zr5CuBi3", "space_group": "P6_3/mcm", "property": "orbital make-up of the electronic states", "method": {"name": "r²SCAN, with Löwdin's projections of the states", "program": "our DFT code", "known_error": "In our tests on 61 crystals, our DFT code and VASP agreed within 0.05 eV on a centre and 1 point on a share nine times in ten, but another choice of orbitals often changes a share by 10 to 60% of itself, and typically moves a centre by 0.1 eV, or by 0.3 for an early metal's d and 0.7 for a metal's p."}, "notes": ["Our DFT code projects the states on free atoms' orbitals, made orthogonal by Löwdin's method, and our own script averages over energy, so counts and shares are approximate.", "A shell's centre is the mean energy of the middle 80% of its filled states, over all its element's atoms, and its marks are the means around their 10% and 90% points. Its count includes its share of the bonds, so a formally empty shell has one too.", "Energies are from the Fermi level, and states are counted down to −12 eV, or −17 for Zr 4d, Bi 6s and Bi 6p. A shell may have gaps between its marks, so its centre is a mean and needn't be a level. Weight in a distant band can pull a mark far out, and the centre too.", "Densities of states are of both spins, and are converged to about 5%, except beside narrow peaks and in dips. Those at the Fermi level are averaged over about 0.1 eV, so beside a steep edge they take in its tail.", "The rest of the states lies in shells that aren't named, such as most elements' outer s, or in no orbital, as between the atoms. Most metals' empty p shells aren't projected on, so their neighbours' counts and shares take in part of that weight.", "These states are calculated without spin–orbit coupling, which would split Bi 6p."], "values": {"filled_shells": {"Zr 4d": {"electrons_per_atom": 3.3, "centre_eV": -1.92, "lower_mark_eV": -5.3, "upper_mark_eV": -0.3}, "Cu 3d": {"electrons_per_atom": 9.6, "centre_eV": -3.37, "lower_mark_eV": -3.9, "upper_mark_eV": -2.4}, "Bi 6s": {"electrons_per_atom": 1.6, "centre_eV": -11.85, "lower_mark_eV": -12.5, "upper_mark_eV": -9.8}, "Bi 6p": {"electrons_per_atom": 3.5, "centre_eV": -3.63, "lower_mark_eV": -5.4, "upper_mark_eV": -2.0}}, "states_at_the_fermi_level_per_eV_per_atom": 0.5, "mean_states_per_eV_per_atom_in_ranges_from_the_fermi_level": {"−1.5 to 0 eV": 0.72, "−0.3 to 0 eV": 0.63, "0 to 0.3 eV": 0.44, "0 to 1.5 eV": 0.6}, "shares_at_the_fermi_level_percent": {"Zr 4d": 82, "Bi 6p": 5, "Cu 3d": 3, "Bi 6s": 1, "the rest": 9}, "states_at_the_fermi_level_per_eV_per_atom_of_its_element": {"Zr 4d": 0.73, "Cu 3d": 0.13, "Bi 6s": 0.01, "Bi 6p": 0.069}}, "structure": {"cell": {"a": 8.778, "c": 5.907}, "sites": [["Zr", "4d", "1/3", "2/3", 0], ["Zr", "6g", 0.2582, 0, 0.25], ["Cu", "2b", 0, 0, 0], ["Bi", "6g", 0.6137, 0, 0.25]], "relaxed_in": "r²SCAN", "starting_structure": "a measured one from the Crystallography Open Database"}, "ground_state": {"method": "r²SCAN", "program": "our DFT code", "energy_above_hull_meV_per_atom": 0, "magnetic_order": "none"}, "notes_on_the_results": {"notes": ["Within 1.5 eV of the Fermi level the density of states, per eV and atom and averaged over about 0.1 eV, is highest (1.09) at the upper end of that range. Within 1.5 eV of the Fermi level it is lowest (0.28) at the lower end of that range."]}, "run_times": {"this_property": ["Our DFT code, r²SCAN single point with density of states (18 atoms, 150 k-points, 891-point k-mesh for the density of states): 36 s on 16 vCPUs (AMD EPYC)."]}}